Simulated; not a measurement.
{"property": "binding energies and charge levels of a defect pair", "host": "crystalline InGaZnO₄, with Ga and Zn ordered in rows", "formula": "InGaZnO4", "space_group": "P2/m", "defect": "Sn on a site of In next to a vacancy of Zn", "symbol": "Sn_In–v_Zn", "method": "The defects' values and the gaps are calculated by DFT, and not measured. The main ones are the hybrid HSE06's, with PBE0's and r²SCAN's beside them where those were obtained. The program is the DFT code, a plane-wave PAW code, at 420 eV, with one mean-value k-point in each supercell. In every functional the cell is held at r²SCAN's lattice, and the host's sites and the distances between them are r²SCAN's. At each charge r²SCAN relaxed many starts in the small cell (sites, bonds made or broken, spins and random moves), and the best of those in the main cell. HSE06 then relaxed the best few at the charges that might be stable, with further starts where a carrier might settle on one atom. PBE0, whose gap is wider, relaxed HSE06's lowest states again. Charged cells have Kumagai and Oba's correction (Phys. Rev. B 89, 195205), by our own code, with the static permittivity. Band edges are the perfect crystal's in the same functional, a hybrid's from a coarse mesh plus r²SCAN's change to a fine one, and they aren't shifted to the measured gap. As a check of the size, r²SCAN's lowest structures were relaxed again in the large cell. There is no spin–orbit coupling, dispersion term or vibrational energy. Each run's spin is collinear and fixed. Open shells with no net spin were tried only on dangling bonds in a covalent crystal, or where some moments had turned over by themselves. Holes on separate anions were mostly tried only with parallel spins, so their net spin is undecided.", "known_error": "Against 60 measured levels of pairs, most of them in Si and none a deep one in an oxide, this method's HSE06 missed by 0.09 eV on average and by at most 0.42, so close levels or spins may be in the wrong order, and 14 of the 60 came out metastable or at or beyond a band's edge. Against 18 measured binding energies HSE06 missed by 0.21 eV on average and by at most 0.74, nearly always binding too strongly. Other functionals' values weren't checked against measurements. Levels in wide-gap oxides and nitrides are probably less sure, since they move with the share of exact exchange. The large cell moved about 95% of r²SCAN's levels and bindings by 0.09 eV or less, though it tends to move a layered host's further. Searching 61 defects again, with three times the random moves, found a lower state in HSE06 for 5 of them, by 0.2 to 0.5 eV, and at 7 of 183 stable charges.", "definitions": "The two parts are nearest neighbours of their kinds of site, and an interstitial lies beside its partner or on an atom beside it. A binding energy is the separate parts' energy less the pair's, so it's positive where they attract. At a fixed charge the parts share it in the cheapest way that their counted states allow, which may leave a hole (h⁺) or an electron (e⁻) to the crystal. At a given Fermi level each has its own stable charge, and electrons come and go at that level. A neutral defect is the lowest of its neutral state and its charged ones with their carriers given to the crystal, at the band's edge or self-trapped. Each charge has the lowest sites, shape and spin that were found for it, so a level may join states on unlike sites. Levels are thermodynamic. Stable charges, structures and unlabelled values are HSE06's. A level at or just beyond an edge is of a localised state, and may lie inside the real gap, above all where HSE06's is too narrow. Another functional's values are for the same charges, from its own valence band, and may lie outside its own gap. They're left out where no such state was obtained in it, or its lowest isn't counted. A state isn't counted if a carrier has over 30% of its weight spread on the far half of the atoms, so shallow, hydrogen-like levels are missing, and such a donor or acceptor shows as charged across the gap. Nor is one in which the host breaks down at an extreme charge, by joining its anions with more holes than the parts bring or by further atoms leaving their sites, though most that have a milder charge's shape do count, as do most pairs with v_O at +2. Such states weren't searched in full. A state's energy is its cell's less the perfect cell's, with its electrons exchanged at the valence band's top and no reservoir for its atoms. Its nearest atoms are in Å from its middle. An atom's moment is the spin in its share of the cell, which can be a neighbour's dangling bond's. A small v is a vacancy.", "notes_with_values_in_HSE06_unless_they_name_another_method": ["Some of these results are doubtful; see the notes after them."], "band_gap_eV": {"HSE06": 2.98, "PBE0": 3.68, "r2SCAN": 1.78}, "binding_energies": {"at_fixed_charge": [{"reaction": "Sn_In(+1) + v_Zn(0) → Sn_In–v_Zn(+1)", "binding_eV": {"HSE06": 0.08, "PBE0": 0.08}}, {"reaction": "Sn_In(+1) + v_Zn(-2) → Sn_In–v_Zn(-1)", "binding_eV": {"HSE06": 0.71, "PBE0": 0.71, "r2SCAN": 0.71, "r2SCAN_in_the_large_cell": 0.69}}], "by_fermi_level_in_HSE06": [{"fermi_level": "the valence band's top", "reaction": "Sn_In(+1) + v_Zn(+1) + e⁻ → Sn_In–v_Zn(+1)", "doubt": "Undecided, since in HSE06 it would move by +0.5 eV with the rearranged states that aren't counted.", "binding_eV": {"HSE06": -1.18}}, {"fermi_level": "mid-gap", "reaction": "Sn_In(+1) + v_Zn(-2) → Sn_In–v_Zn(-1)", "binding_eV": {"HSE06": 0.71}}, {"fermi_level": "the conduction band's bottom", "reaction": "Sn_In(+1) + v_Zn(-2) → Sn_In–v_Zn(-1)", "binding_eV": {"HSE06": 0.71}}], "between_neutral_defects_in_HSE06": {"binding_eV": {"HSE06": 2.19}, "with_their_carriers_in_the_crystal": ["Sn_In(+1)"]}}, "stable_charges_in_HSE06": [1, -1], "charge_transition_levels": [{"transition": "(+1/-1)", "above_valence_band_eV": {"HSE06": 0.85, "PBE0": 1.23, "r2SCAN": 0.04}, "below_conduction_band_in_HSE06_eV": 2.13}], "levels_of_metastable_charges_between": [{"transition": "(+1/0)", "above_valence_band_eV": {"HSE06": 0.87, "PBE0": 1.25, "r2SCAN": -0.14}, "below_conduction_band_in_HSE06_eV": 2.11}, {"transition": "(0/-1)", "above_valence_band_eV": {"HSE06": 0.83, "PBE0": 1.22, "r2SCAN": 0.22, "r2SCAN_in_the_large_cell": 0.23}, "below_conduction_band_in_HSE06_eV": 2.15}], "parts_alone": {"Sn_In": {"stable_charges_in_HSE06": [1], "charge_transition_levels": []}, "v_Zn": {"stable_charges_in_HSE06": [1, -2], "charge_transition_levels": [{"transition": "(+1/-2)", "above_valence_band_eV": {"HSE06": 1.2, "r2SCAN": 0.21}, "below_conduction_band_in_HSE06_eV": 1.78}], "levels_of_metastable_charges_between": [{"transition": "(+1/0)", "above_valence_band_eV": {"HSE06": 1.27}, "below_conduction_band_in_HSE06_eV": 1.72}, {"transition": "(0/-1)", "above_valence_band_eV": {"HSE06": 1.22, "PBE0": 1.6}, "below_conduction_band_in_HSE06_eV": 1.76}, {"transition": "(-1/-2)", "above_valence_band_eV": {"HSE06": 1.11, "PBE0": 1.49, "r2SCAN": 0.51, "r2SCAN_in_the_large_cell": 0.51}, "below_conduction_band_in_HSE06_eV": 1.88}]}}, "states": [{"method": "HSE06", "charge": 2, "stable_for_fermi_levels_eV": null, "net_spin_μB": 3, "structure": "One Sn lies on a 6-fold site of In, with 6 O at 2.03 to 2.14 Å. A 5-fold site of Zn is empty, 3.53 Å from the Sn. Its largest moments, in μB, are 0.86 on O, 0.85 on O and 0.83 on O.", "energy_eV": {"HSE06": 2896.503}, "of_which_Kumagai_Oba_correction_eV": 0.294}, {"method": "HSE06", "charge": 1, "stable_for_fermi_levels_eV": [0.0, 0.85], "net_spin_μB": 0, "structure": "One O lies between the sites, with 1 O at 1.45 Å and 1 Sn at 2.04 Å. One Sn lies on a 6-fold site of In, with 6 O at 2.03 to 2.15 Å. A 5-fold site of Zn is empty, 1.54 Å from the O and 3.57 Å from the Sn. A 4-fold site of O is empty, 1.11 Å from the O and 2.27 Å from the Sn. The two empty sites are 1.98 Å apart. Those two atoms are 2.04 Å apart.", "energy_eV": {"HSE06": 2896.503}, "of_which_Kumagai_Oba_correction_eV": 0.002, "nearest_atoms": ["O -0.14 0.02 -0.27", "Sn -1.14 0.67 1.38", "O -0.90 0.45 -1.42", "O -2.67 1.52 2.43", "O -0.96 -1.18 2.29", "O -1.08 2.55 0.46", "O 0.55 1.43 2.38", "O 0.56 -2.41 -2.00", "O 2.46 0.71 -1.86", "O -2.76 -0.33 0.39", "In 2.37 0.68 1.46", "In 0.61 -2.37 1.44", "O 0.52 -0.39 -4.00", "O 2.18 -1.23 2.41", "Ga -2.64 -0.40 -1.57", "Zn -0.98 2.50 -1.56"], "next_state_found": {"method": "HSE06", "higher_by_eV": {"HSE06": 0.28}, "net_spin_μB": 2, "structure": "One Sn lies on a 6-fold site of In, with 6 O at 2.02 to 2.15 Å. A 5-fold site of Zn is empty, 3.54 Å from the Sn. Its largest moments, in μB, are 0.86 on O and 0.85 on O."}}, {"method": "HSE06", "charge": 0, "stable_for_fermi_levels_eV": null, "net_spin_μB": 1, "structure": "One Sn lies on a 6-fold site of In, with 6 O at 2.02 to 2.15 Å. A 5-fold site of Zn is empty, 3.50 Å from the Sn. Its largest moments, in μB, are 0.86 on O.", "energy_eV": {"HSE06": 2897.378}, "of_which_Kumagai_Oba_correction_eV": 0}, {"method": "HSE06", "charge": -1, "stable_for_fermi_levels_eV": [0.85, 2.98], "net_spin_μB": 0, "structure": "One Sn lies on a 6-fold site of In, with 6 O at 2.01 to 2.15 Å. A 5-fold site of Zn is empty, 3.50 Å from the Sn.", "energy_eV": {"HSE06": 2898.207}, "of_which_Kumagai_Oba_correction_eV": 0.246, "nearest_atoms": ["Sn 0.00 0.94 -1.48", "O -0.03 -0.86 -0.58", "O -1.60 1.85 -0.52", "O 1.61 0.10 -2.50", "O 0.06 1.09 1.97", "O 0.03 2.77 -2.49", "O 1.81 -1.91 1.95", "O 1.57 1.88 -0.40", "O -1.84 -2.00 1.81", "O -1.60 0.07 -2.64", "O 0.10 -0.89 4.05"], "next_state_found": {"method": "HSE06", "higher_by_eV": {"HSE06": 0.03}, "net_spin_μB": 0, "structure": "One Sn lies on a 6-fold site of In, with 6 O at 2.00 to 2.13 Å. A 5-fold site of Zn is empty, 3.55 Å from the Sn."}}], "search": {"charges_tried": [-3, -2, -1, 0, 1, 2, 3], "r2SCAN_relaxations_in_the_small_cell": 344, "r2SCAN_relaxations_in_the_main_cell": 33, "HSE06_relaxations": 34}, "host_crystal": {"lattice": "relaxed in r²SCAN", "primitive_cell_Å": ["6.6339 0.0247 0.0277", "-1.6478 2.8541 0.0000", "1.6985 0.9806 8.6079"], "atoms_Å": ["Ga 1.6543 2.8578 0.0470", "In 1.6927 2.8800 5.5759", "Ga 0.0327 1.9216 2.4968", "O 1.6350 2.8467 2.2002", "O 0.0520 1.9327 0.3436", "O 6.6606 1.9428 4.4664", "O 5.0066 0.9878 6.7130", "Zn 1.6929 0.9774 8.5639", "In 5.0097 2.8923 5.5897", "Zn 3.3403 1.9285 2.5878", "O 5.0529 2.9173 2.3209", "O 3.2680 1.8868 0.2505", "O 3.3670 1.9440 4.5695", "O 1.6662 0.9620 6.5822"], "static_permittivity_in_r2SCAN_xx_yy_zz": [9.2, 9.1, 17.2], "supercells": {"small": {"atoms": 84, "nearest_image_Å": 9.9}, "main": {"atoms": 168, "nearest_image_Å": 13.2, "matrix": [[-2, -3, 1], [0, 3, -1], [-1, -3, -1]], "k_point": [0.147, 0.187, -0.292]}, "large": {"atoms": 336, "nearest_image_Å": 17.3}}}, "notes_on_the_results": {"notes_with_values_in_HSE06_unless_they_name_another_method": ["Sn_In–v_Zn(+1) has more of the host's atoms off their sites than at -1, so its further carriers may be held by the rearranged host as much as by the defect.", "In HSE06, for Fermi levels from 0.00 to 0.26 eV, the atoms of Sn_In–v_Zn are lowest at the charge +3, by up to 1.25 eV, with an atom on or near another's site. That is taken as another defect and isn't counted, so the charges that are given as stable there are only metastable. There: One O lies 0.96 Å from a 5-fold site of Zn, with 2 O at 1.43 Å. One Sn lies on a 6-fold site of In, with 6 O at 2.08 to 2.14 Å. A 4-fold site of O is empty, 1.55 Å from the O and 3.91 Å from the Sn. Those two atoms are 4.81 Å apart.", "Sn_In–v_Zn(+2) has a state in which atoms of the host have joined or left their sites to take the further holes, which isn't counted. It would lie under the less positive charges for a Fermi level below 0.90 eV.", "v_Zn(+1) has more of the host's atoms off their sites than at -2, so its further carriers may be held by the rearranged host as much as by the defect.", "v_Zn(+1) wasn't searched in full, and its shape wasn't carried to further charges or to pairs, so a pair's binding against it may be too weak.", "v_Zn(0) has more of the host's atoms off their sites than at -2, so its further carriers may be held by the rearranged host as much as by the defect.", "v_Zn(+2) has a state in which atoms of the host have joined or left their sites to take the further holes, which isn't counted. It would lie under the less positive charges for a Fermi level below 0.72 eV."]}, "run_times": ["search of many r²SCAN relaxations, four at a time, in the small cell, 12 runs (83 to 84 atoms): 496 to 2,416 s each on 16 vCPUs (AMD EPYC).", "r²SCAN relaxation, in the main cell, 34 runs: 70 to 439 s each on 8 vCPUs (AMD EPYC, Intel Xeon).", "HSE06 band edges, in the primitive cell (14 atoms): 20 s on 32 vCPUs (AMD EPYC).", "r²SCAN band edges, in the primitive cell, 2 runs (14 atoms): 8 to 75 s each on 32 vCPUs (AMD EPYC).", "HSE06 relaxation, in the main cell, 35 runs: 7 to 36 s each on one H100.", "r²SCAN relaxation, in the large cell: 64 s on 32 vCPUs (AMD EPYC).", "r²SCAN relaxation, in the large cell, 3 runs: 7 to 14 s each on one H100.", "PBE0 relaxation, in the main cell, 5 runs: 6 to 14 s each on one H100.", "PBE0 band edges, in the primitive cell (14 atoms): 19 s on 32 vCPUs (AMD EPYC)."]}